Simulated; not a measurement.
{"material": "amorphous SiO₂/largely crystalline HfO₂ with an oxide layer of 75% Nb and 25% Al", "family": "dipole layers between amorphous silica and largely crystalline hafnia", "design": {"dopant": "Nb", "codopant": "Al", "share": 25}, "added_cations_1e14_per_cm2": {"Al": 1.81, "Nb": 5.44}, "method": "Learned potentials made this structure. NEP89 quenched the two films, and PET-MAD relaxed them, and then, with every mass set to 25 u, melted the middle of the stack at 5000 K, held it at 3200 K for 4.5 ps, cooled it to 1400 K in 9 ps and then to 100 K, and relaxed it. r²SCAN at 500 eV (PAW, Γ point, dipole correction) then relaxed it for up to 12 steps, towards 0.12 eV/Å. Atoms tagged 0 stayed where the potentials put them, and those tagged 2 moved as one body. The undoped stacks' and crystalline oxides' values were calculated beforehand in the DFT code, with the same PAW files. A threshold shift is the vacuum step of a blank, which is the same stack with a layer of HfO₂, less this stack's.", "check_against_measurements": "This method missed its check: for six elements, differences between mean shifts were 0.32 V off, where 0.25 was allowed and predicting no change gives 0.44. That supports a large change's direction, and not its size. The other quantities are unchecked. Measured with Al alone, in other stacks: +40 mV for each 10¹⁴/cm² (Suarez-Segovia et al., IEEE Electron Device Letters), and +0.12 V for 0.56 nm of its oxide (Zheng et al., IEEE Transactions on Electron Devices, 2022). No measured shift was compared for Nb.", "limits": "There is no silicon channel, gate metal or fixed charge, and the layer was put at the interface by hand. The potentials have no explicit long-range electrostatics. PET-MAD's energies favour large dipoles more than r²SCAN's do, so it probably exaggerates differences between layers. The slab's free faces can set its gap. The melt's height is fixed by an assumed volume for each oxide, which the added thickness mostly repeats.", "note": "This is one small glass. Its step scatters from glass to glass by 0.6 to 1.2 V, depending on the layer, so only the mean of many is a prediction. A state's shares are as the DFT code divides it among the atoms, and another division would give other shares.", "zero_of_the_shifts": "The blank only adds HfO₂ to HfO₂, which should shift nothing, yet its vacuum step lies 0.26 ± 0.05 V from that of the stack with no layer, for an unknown cause. So the zero of these shifts is unsure by about that much, and those from the blank were mostly more negative than the measured ones. This layer's mean shift is negative from the blank and positive from the stack with no layer, so the calculation doesn't show which way it moves a threshold.", "threshold_shift_of_all_cells_V": {"mean": -0.023, "standard_error": 0.067, "cells": 127, "mean_from_the_stack_with_no_layer": 0.238}, "r2SCAN": {"vacuum_step_hafnia_less_silica_eV": -1.585, "slab_gap_eV": 3.163, "highest_filled_state_shares": {"O": 0.95, "Si": 0.01, "Hf": 0.03, "Nb": 0.0, "Al": 0.01}, "lowest_empty_state_shares": {"O": 0.3, "Si": 0.0, "Hf": 0.03, "Nb": 0.67, "Al": 0.01}, "threshold_shift_V": 0.818, "largest_force_left_eV_per_angstrom": 0.104, "dopants": {"Al": {"effective_coordination_number": 3.95, "oxygen_bond_angstrom": 1.762, "share_of_its_oxygens_on_Si": 0.5, "share_of_its_oxygens_on_Hf": 0.38}, "Nb": {"effective_coordination_number": 5.14, "oxygen_bond_angstrom": 1.956, "share_of_its_oxygens_on_Si": 0.3, "share_of_its_oxygens_on_Hf": 0.59}}, "Si_O_Si_bridges": 41, "oxygens_on_one_Si": 14, "O_O_bonds": 0}, "structure_from_the_learned_potentials": {"cell_angstrom": [10.5, 10.5, 30.0], "elements": "O Si Si O O Si Si O O Si O O O O O O Si Si O O O O O Si O O O O O Si O O Si Si Si O O O O O Si O Si O O Si O Si O O O O O O Si Si Si O Si O Si O O O O O Si Si Si O O O O O Hf O O O O O Hf O Hf O Hf O O O O Hf O O O O O Hf O Hf Hf O Hf O O Hf Hf O O O O Hf O O Hf O O Hf Hf O Hf Hf O Hf Hf O O O Hf O O O O Hf O Hf O O Hf Hf O O O O O O Nb O Nb Nb O O O O O O O O O O Al O Al Nb Nb O Nb O O O O O", "tags": "10001001011011011111001100001111101001110010110010011001110010110010011122221221212122121122222112222121121211221221121211111121211221122211111111111111111111111111111111", "positions_angstrom": [[10.355, 3.944, 10.139], [0.858, 0.258, 6.837], [0.683, 7.931, 6.489], [0.767, 7.976, 8.119], [5.968, 2.644, 12.43], [5.648, 7.048, 6.744], [1.409, 3.101, 6.902], [8.934, 7.051, 13.926], [6.904, 7.275, 5.691], [2.446, 1.181, 12.03], [2.347, 1.802, 13.531], [8.52, 2.298, 8.365], [3.964, 1.208, 11.47], [6.322, 0.081, 12.064], [2.857, 6.079, 8.209], [1.795, 10.22, 12.287], [3.489, 4.528, 16.6], [5.572, 1.393, 11.474], [0.83, 6.273, 9.91], [2.073, 8.712, 10.26], [10.346, 3.455, 6.644], [1.143, 9.414, 5.955], [0.016, 0.4, 14.295], [10.24, 6.585, 13.065], [4.306, 6.373, 6.088], [8.108, 4.556, 7.143], [7.948, 8.412, 7.776], [8.141, 2.042, 5.891], [7.293, 8.118, 12.161], [7.542, 2.555, 9.704], [5.563, 6.168, 12.302], [9.506, 6.01, 11.703], [4.267, 7.104, 12.028], [8.178, 8.204, 6.155], [6.276, 9.11, 11.391], [1.36, 10.481, 8.36], [1.685, 6.778, 5.961], [1.492, 1.987, 10.995], [6.543, 9.28, 9.797], [2.506, 8.333, 16.053], [8.206, 0.493, 6.445], [6.148, 6.028, 7.892], [7.514, 3.114, 12.62], [6.993, 0.261, 7.54], [4.456, 3.265, 16.367], [1.068, 8.995, 11.541], [1.627, 2.932, 8.489], [8.802, 3.104, 6.968], [10.336, 9.404, 10.455], [5.395, 8.51, 7.473], [6.852, 3.969, 9.394], [8.243, 2.693, 11.2], [3.39, 6.571, 10.812], [9.749, 0.4, 6.959], [2.838, 5.842, 6.615], [1.336, 3.262, 10.029], [9.924, 5.523, 10.225], [4.772, 8.575, 11.578], [6.639, 9.308, 8.208], [1.596, 1.596, 6.269], [1.274, 1.456, 14.682], [2.412, 4.269, 6.329], [3.56, 7.254, 13.477], [6.242, 1.596, 9.98], [9.667, 7.594, 5.966], [8.064, 9.692, 5.45], [2.41, 5.871, 9.775], [0.899, 9.18, 9.21], [7.376, 5.182, 8.46], [8.632, 5.868, 9.286], [8.375, 3.087, 18.661], [2.49, 4.343, 10.333], [4.568, 6.582, 22.738], [4.237, 8.331, 24.549], [3.089, 10.082, 24.123], [7.046, 4.832, 24.503], [8.438, 4.851, 20.448], [9.49, 8.334, 24.546], [7.089, 10.085, 22.544], [5.264, 8.098, 17.182], [0.425, 1.332, 23.017], [0.452, 3.131, 18.866], [5.682, 4.831, 23.025], [7.688, 8.307, 16.994], [3.092, 3.081, 24.121], [1.794, 4.837, 24.499], [6.108, 1.283, 17.164], [7.095, 6.576, 22.542], [8.457, 8.129, 20.222], [7.446, 9.962, 20.415], [4.565, 3.082, 22.73], [4.563, 10.084, 22.739], [9.816, 6.585, 22.734], [1.793, 1.332, 24.489], [9.49, 4.837, 24.55], [1.911, 10.202, 20.347], [3.558, 6.779, 19.984], [8.345, 6.582, 24.126], [5.68, 1.334, 23.028], [9.488, 1.328, 24.545], [8.343, 3.083, 24.132], [5.938, 1.292, 20.798], [1.84, 3.086, 22.537], [1.765, 3.147, 20.422], [4.406, 4.945, 19.558], [7.095, 3.082, 22.545], [3.038, 1.758, 19.742], [9.816, 3.086, 22.741], [0.657, 1.345, 20.887], [9.754, 1.457, 18.9], [9.809, 10.082, 22.728], [7.048, 8.332, 24.495], [7.288, 6.488, 20.423], [1.84, 10.079, 22.536], [1.844, 6.581, 22.537], [7.265, 3.092, 20.375], [1.556, 6.774, 20.309], [4.234, 1.336, 24.549], [4.504, 8.412, 19.178], [3.092, 6.581, 24.124], [3.237, 4.381, 20.91], [4.776, 1.079, 19.115], [9.725, 4.766, 18.596], [0.465, 5.441, 13.866], [0.669, 4.963, 20.77], [3.87, 10.234, 17.703], [0.43, 4.836, 23.022], [5.145, 9.512, 15.2], [1.796, 8.334, 24.494], [9.357, 1.459, 16.874], [0.061, 6.744, 18.896], [8.343, 10.081, 24.125], [7.046, 1.336, 24.504], [4.166, 7.643, 15.292], [5.929, 8.277, 20.857], [4.236, 4.828, 24.544], [0.429, 8.335, 23.018], [5.678, 8.333, 23.025], [5.602, 3.146, 18.935], [8.426, 1.321, 20.495], [5.971, 4.799, 20.936], [4.422, 5.917, 16.446], [0.101, 8.818, 17.124], [3.03, 4.502, 18.182], [6.255, 9.885, 16.596], [8.886, 10.013, 18.81], [9.288, 8.201, 18.21], [2.027, 9.745, 17.185], [0.326, 2.73, 14.997], [0.663, 7.857, 12.596], [6.795, 4.627, 16.803], [8.15, 2.344, 13.914], [6.349, 6.854, 14.977], [7.592, 4.672, 13.052], [3.912, 9.993, 20.289], [1.005, 0.28, 18.581], [5.824, 6.441, 18.894], [8.193, 6.332, 18.252], [0.579, 4.49, 15.324], [1.94, 0.708, 15.954], [5.98, 3.074, 17.142], [9.02, 1.172, 15.12], [7.204, 6.523, 13.281], [7.683, 10.38, 15.39], [6.604, 6.461, 17.026], [6.156, 9.879, 18.83], [2.267, 4.631, 15.631], [0.804, 8.5, 20.941], [2.335, 8.578, 18.898], [10.07, 4.848, 16.712]]}, "structure_after_r2SCAN": {"cell_angstrom": [10.5, 10.5, 30.0], "elements": "O Si Si O O Si Si O O Si O O O O O O Si Si O O O O O Si O O O O O Si O O Si Si Si O O O O O Si O Si O O Si O Si O O O O O O Si Si Si O Si O Si O O O O O Si Si Si O O O O O Hf O O O O O Hf O Hf O Hf O O O O Hf O O O O O Hf O Hf Hf O Hf O O Hf Hf O O O O Hf O O Hf O O Hf Hf O Hf Hf O Hf Hf O O O Hf O O O O Hf O Hf O O Hf Hf O O O O O O Nb O Nb Nb O O O O O O O O O O Al O Al Nb Nb O Nb O O O O O", "tags": "10001001011011011111001100001111101001110010110010011001110010110010011122221221212122121122222112222121121211221221121211111121211221122211111111111111111111111111111111", "positions_angstrom": [[10.339, 3.998, 10.146], [0.858, 0.258, 6.837], [0.683, 7.931, 6.489], [0.767, 7.976, 8.119], [5.968, 2.702, 12.363], [5.648, 7.048, 6.744], [1.409, 3.101, 6.902], [9.014, 7.097, 13.941], [6.904, 7.275, 5.691], [2.482, 1.234, 11.94], [2.446, 1.901, 13.416], [8.52, 2.298, 8.365], [3.969, 1.284, 11.32], [6.283, 0.135, 12.056], [2.857, 6.079, 8.209], [1.898, 10.257, 12.241], [3.62, 4.561, 16.414], [5.571, 1.443, 11.415], [0.847, 6.302, 9.937], [2.091, 8.71, 10.241], [10.346, 3.455, 6.644], [1.143, 9.414, 5.955], [0.131, 0.482, 14.121], [10.288, 6.659, 13.027], [4.306, 6.373, 6.088], [8.108, 4.556, 7.143], [7.948, 8.412, 7.776], [8.141, 2.042, 5.891], [7.371, 8.222, 12.133], [7.553, 2.556, 9.686], [5.704, 6.198, 12.144], [9.47, 6.154, 11.668], [4.364, 7.086, 11.931], [8.178, 8.204, 6.155], [6.304, 9.17, 11.376], [1.36, 10.481, 8.36], [1.685, 6.778, 5.961], [1.443, 1.995, 10.96], [6.586, 9.32, 9.792], [2.614, 8.406, 15.856], [8.206, 0.493, 6.445], [6.148, 6.028, 7.892], [7.524, 3.137, 12.566], [6.993, 0.261, 7.54], [4.617, 3.344, 16.11], [1.119, 9.05, 11.527], [1.627, 2.932, 8.489], [8.802, 3.104, 6.968], [10.365, 9.446, 10.468], [5.395, 8.51, 7.473], [6.852, 3.969, 9.394], [8.264, 2.675, 11.172], [3.473, 6.564, 10.728], [9.749, 0.4, 6.959], [2.838, 5.842, 6.615], [1.307, 3.286, 10.016], [9.919, 5.579, 10.216], [4.819, 8.586, 11.532], [6.639, 9.308, 8.208], [1.596, 1.596, 6.269], [1.36, 1.548, 14.548], [2.412, 4.269, 6.329], [3.655, 7.173, 13.376], [6.263, 1.594, 9.936], [9.667, 7.594, 5.966], [8.064, 9.692, 5.45], [2.42, 5.87, 9.767], [0.899, 9.18, 9.21], [7.376, 5.182, 8.46], [8.624, 5.889, 9.277], [8.53, 3.182, 18.458], [2.467, 4.351, 10.346], [4.713, 6.68, 22.51], [4.382, 8.429, 24.321], [3.234, 10.18, 23.895], [7.191, 4.93, 24.275], [8.58, 4.933, 20.258], [9.636, 8.433, 24.318], [7.234, 10.183, 22.316], [5.393, 8.178, 16.989], [0.57, 1.43, 22.789], [0.604, 3.202, 18.648], [5.827, 4.929, 22.797], [7.808, 8.358, 16.809], [3.237, 3.179, 23.893], [1.939, 4.935, 24.271], [6.253, 1.359, 16.912], [7.24, 6.674, 22.314], [8.591, 8.212, 20.017], [7.586, 10.057, 20.191], [4.71, 3.18, 22.502], [4.708, 10.182, 22.511], [9.961, 6.683, 22.505], [1.938, 1.43, 24.261], [9.635, 4.935, 24.322], [2.076, 10.31, 20.139], [3.676, 6.855, 19.698], [8.49, 6.68, 23.898], [5.825, 1.432, 22.8], [9.633, 1.426, 24.317], [8.488, 3.181, 23.903], [6.078, 1.387, 20.564], [1.985, 3.184, 22.309], [1.935, 3.24, 20.183], [4.546, 5.027, 19.32], [7.24, 3.18, 22.317], [3.178, 1.814, 19.537], [9.961, 3.184, 22.513], [0.801, 1.45, 20.666], [9.903, 1.535, 18.712], [9.954, 10.18, 22.5], [7.194, 8.43, 24.267], [7.434, 6.565, 20.205], [1.985, 10.177, 22.308], [1.989, 6.679, 22.309], [7.403, 3.177, 20.148], [1.695, 6.867, 20.099], [4.379, 1.434, 24.321], [4.656, 8.501, 18.969], [3.237, 6.679, 23.896], [3.392, 4.491, 20.695], [4.918, 1.165, 18.88], [9.889, 4.843, 18.427], [0.544, 5.457, 13.695], [0.808, 5.049, 20.526], [4.024, 10.322, 17.466], [0.576, 4.934, 22.794], [5.241, 9.549, 14.974], [1.941, 8.432, 24.265], [9.456, 1.485, 16.701], [0.205, 6.843, 18.697], [8.488, 10.179, 23.897], [7.191, 1.434, 24.276], [4.274, 7.676, 15.147], [6.064, 8.361, 20.629], [4.381, 4.926, 24.316], [0.574, 8.434, 22.79], [5.823, 8.431, 22.797], [5.753, 3.227, 18.687], [8.565, 1.413, 20.293], [6.101, 4.886, 20.704], [4.534, 5.976, 16.354], [0.225, 8.899, 16.921], [3.162, 4.453, 17.996], [6.342, 9.952, 16.37], [9.034, 10.09, 18.627], [9.416, 8.276, 18.008], [2.153, 9.814, 16.991], [0.408, 2.808, 14.864], [0.713, 7.931, 12.595], [6.967, 4.701, 16.58], [8.142, 2.377, 13.868], [6.428, 6.899, 14.811], [7.666, 4.691, 12.97], [4.072, 10.081, 20.067], [1.139, 0.356, 18.386], [5.974, 6.519, 18.683], [8.341, 6.4, 18.069], [0.706, 4.55, 15.17], [2.041, 0.809, 15.811], [6.134, 3.148, 16.894], [9.111, 1.186, 14.961], [7.33, 6.564, 13.135], [7.809, 10.362, 15.195], [6.749, 6.524, 16.827], [6.303, 9.974, 18.6], [2.399, 4.704, 15.449], [0.954, 8.596, 20.718], [2.486, 8.702, 18.687], [10.22, 4.96, 16.545]]}, "run_times": ["melt and quench of 2 cells with the learned potential PET-MAD, 64 runs (170 atoms): 2,141 to 6,332 s each on 4 vCPUs (AMD EPYC, Intel Xeon).", "r²SCAN relaxation, 128 runs (170 atoms): 119 to 1,205 s each on 16 vCPUs (AMD EPYC, Intel Xeon).", "HSE06 single point, 4 runs (170 atoms): 407 to 812 s each on 16 vCPUs (AMD EPYC)."]}